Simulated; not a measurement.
{"guest": "W", "face": "TiSi(210)", "about": "W in place of Ti, from the face inwards. That bears on whether it gathers at the face of a growing film of TiSi, or is buried in it. The face was cut from the crystal with a = 6.52, b = 3.63, c = 4.99 Å, with Si and Ti outermost.", "method": "Plane-wave PAW DFT in VASP 6.6.1, with its usual datasets at 450 eV. rev-vdW-DF2 made the structures, from the proposals of the learned potential PET-MAD. RPBE, BEEF-vdW and r²SCAN+rVV10 are single points on those, with all lengths scaled to each one's own lattice. The face is an ideal one, in a small cell with no other defect, and energies are electronic unless they say otherwise. The slab is Ti40Si40, 10.6 Å thick with its lowest 24 atoms held, in a cell of 0.97 nm² by 24 Å. Its k-mesh is 2×2 shifted for structures and 3×4 shifted for energies, which are extrapolated from a Gaussian smearing of 0.2 eV, and have a dipole correction. The slab's runs have no spin, and each state was tested for a magnet from one start in rev-vdW-DF2. Against rev-vdW-DF2's, lengths are +1.0% in RPBE, +0.1% in BEEF-vdW, -0.2% in r²SCAN+rVV10. The guest is counted from solid W, and the atom that it replaces from solid Ti, which needn't be in equilibrium with this compound.", "search": "One Ti atom was replaced in each of 4 of its planes. At each site, PET-MAD relaxed 32 starts up to 1.5 Å off the site, and DFT the lowest one or two that stayed within 2.4 Å of it and left the other atoms on theirs. Any structure in which whole planes of the film had slid was set aside, even if lower, since these values are for the unfaulted film. The guest may be lower between the atoms, on top of the face, or where a neighbour has filled the site, none of which is sought here, and nor is any barrier.", "known_errors": ["Our check against measurements, mostly quoted ones, had only lone atoms in pure metals, with no halogen and only two on a lattice site. It added the interstitials' zero-point energies. For the deepest H's energy against the enthalpy of solution in the bulk, in 14 cases (H), rev-vdW-DF2 was off by a mean 0.11 eV (24% of their mean size), and by 21% in the changes between them, which met our mark. The first figure is 42% in RPBE, 52% in BEEF-vdW and 23% in r²SCAN+rVV10. For the face's state against the deepest, beside the enthalpy of segregation, in 15 cases (C, S, Si and H), rev-vdW-DF2 was off by a mean 0.29 eV (23% of their mean size), and by 56% in the changes between them, which missed our mark. The first figure is 25% in RPBE, 25% in BEEF-vdW and 30% in r²SCAN+rVV10. Those on a lattice site were off by 0.70 eV (50%) and 0.75 eV (79%), against measurements that we had marked beforehand as weak.", "In random samples, the differences between a case's states and tops moved by a mean 0.01 eV (1% of their mean size) and at most 0.10 eV, in 174 cases, with two more k-points each way in rev-vdW-DF2. Lone atoms' formation energies then moved by a mean 0.01 eV (1% of their mean size) and at most 0.14 eV, in 171 cases. The Bader charges' grid wasn't tested.", "Our DFT code, a second code with its own datasets, differed on the energies between states and tops by a mean 0.02 eV (1% of their mean size) and at most 0.14 eV, in 122 cases, and in r²SCAN+rVV10 by a mean 0.02 eV (1% of their mean size) and at most 0.15 eV, in 122 cases. It didn't repeat the formation energies.", "On lattice sites, a larger slab moved those differences in rev-vdW-DF2 by a mean 0.11 eV (13% of their mean size) and at most 0.53 eV, in 18 cases, and the formation energies by a mean 0.09 eV (5% of their mean size) and at most 0.59 eV, in 20 cases.", "Between the atoms, a larger slab moved those differences in rev-vdW-DF2 by a mean 0.08 eV (4% of their mean size) and at most 0.37 eV, in 9 cases, and the formation energies by a mean 0.05 eV (4% of their mean size) and at most 0.20 eV, in 9 cases.", "With three times the starts, on the same potential, 1 of 119 states and 1 of 15 tops were new or over 0.05 eV lower."], "sites": [{"site_under_the_outermost_atoms_Å": 0.4, "the_guest_lies": "in the site", "formation_energy_eV": {"rev-vdW-DF2": 1.19, "RPBE": 1.12, "BEEF-vdW": 1.15, "r²SCAN+rVV10": 1.26, "range": "0.14 eV, 12% of their mean size", "signs": "agree"}, "energy_over_that_at_5.1_Å_eV": {"rev-vdW-DF2": -0.2, "RPBE": -0.2, "BEEF-vdW": -0.16, "r²SCAN+rVV10": -0.19, "range": "0.04 eV, 21% of their mean size", "signs": "agree"}, "in_rev-vdW-DF2": {"move_off_the_site_Å": 0.21, "height_over_the_clean_face's_outermost_atoms_Å": -0.62, "nearest_neighbours_Å": {"Si": [2.42, 2.49, 2.53, 2.63, 2.64], "Ti": [2.74, 3.11, 3.15]}, "bader_charge_e": -0.04, "largest_move_of_a_film_atom_Å": 0.09, "it_and_its_neighbours_Å": "W 0.00 0.00 -0.62; Si 0.92 -0.99 -2.63; Si -1.59 1.91 -0.58; Si 2.26 0.97 -0.02; Si -1.53 -2.04 0.00; Si 0.69 -2.55 -0.66; Ti -0.72 0.96 -3.09; Ti -3.09 -0.19 -0.84; Ti 0.68 3.06 -0.83"}}, {"site_under_the_outermost_atoms_Å": 0.8, "the_guest_lies": "in the site", "formation_energy_eV": {"rev-vdW-DF2": 1.17, "RPBE": 1.12, "BEEF-vdW": 1.11, "r²SCAN+rVV10": 1.24, "range": "0.13 eV, 11% of their mean size", "signs": "agree"}, "energy_over_that_at_5.1_Å_eV": {"rev-vdW-DF2": -0.21, "RPBE": -0.2, "BEEF-vdW": -0.19, "r²SCAN+rVV10": -0.21, "range": "0.02 eV, 10% of their mean size", "signs": "agree"}, "in_rev-vdW-DF2": {"move_off_the_site_Å": 0.11, "height_over_the_clean_face's_outermost_atoms_Å": -0.95, "nearest_neighbours_Å": {"Si": [2.45, 2.56, 2.57, 2.59, 2.67, 2.77], "Ti": [3.08, 3.14, 3.16, 3.2]}, "bader_charge_e": 0.09, "largest_move_of_a_film_atom_Å": 0.09, "it_and_its_neighbours_Å": "W 0.00 0.00 -0.95; Si 0.14 0.00 -3.39; Si -2.27 -1.16 -0.67; Si -0.59 2.32 -0.03; Si 2.58 0.02 -0.68; Si -2.06 0.45 -2.59; Si 1.63 -2.04 -0.01; Ti 1.72 -1.89 -2.67; Ti -0.54 2.56 -2.68; Ti -0.64 -3.05 -0.43; Ti 2.00 2.45 -0.45"}}, {"site_under_the_outermost_atoms_Å": 3.1, "the_guest_lies": "in the site", "formation_energy_eV": {"rev-vdW-DF2": 1.26, "RPBE": 1.22, "BEEF-vdW": 1.19, "r²SCAN+rVV10": 1.33, "range": "0.14 eV, 11% of their mean size", "signs": "agree"}, "energy_over_that_at_5.1_Å_eV": {"rev-vdW-DF2": -0.13, "RPBE": -0.11, "BEEF-vdW": -0.12, "r²SCAN+rVV10": -0.12, "range": "0.02 eV, 17% of their mean size", "signs": "agree"}, "in_rev-vdW-DF2": {"move_off_the_site_Å": 0.04, "height_over_the_clean_face's_outermost_atoms_Å": -3.13, "nearest_neighbours_Å": {"Si": [2.57, 2.57, 2.6, 2.61, 2.66, 2.79, 2.81], "Ti": [2.88, 3.17, 3.2]}, "bader_charge_e": 0.07, "largest_move_of_a_film_atom_Å": 0.11, "it_and_its_neighbours_Å": "W 0.00 0.00 -3.13; Si -2.21 -1.28 -3.36; Si -0.61 2.45 -2.60; Si 2.59 0.05 -3.36; Si 0.18 -0.04 -5.73; Si 1.66 -2.01 -2.58; Si -2.03 0.48 -4.97; Si 0.24 -1.27 -0.64; Ti -0.36 1.15 -0.51; Ti 1.98 2.43 -2.69; Ti -2.90 1.28 -2.68"}}, {"site_under_the_outermost_atoms_Å": 5.1, "the_guest_lies": "in the site", "formation_energy_eV": {"rev-vdW-DF2": 1.39, "RPBE": 1.33, "BEEF-vdW": 1.31, "r²SCAN+rVV10": 1.45, "range": "0.14 eV, 10% of their mean size", "signs": "agree"}, "in_rev-vdW-DF2": {"move_off_the_site_Å": 0.02, "height_over_the_clean_face's_outermost_atoms_Å": -5.15, "nearest_neighbours_Å": {"Si": [2.54, 2.56, 2.57, 2.57, 2.58, 2.72, 2.78], "Ti": [3.18, 3.2, 3.22, 3.22]}, "bader_charge_e": 0.11, "largest_move_of_a_film_atom_Å": 0.05, "it_and_its_neighbours_Å": "W 0.00 0.00 -5.15; Si -1.61 1.87 -5.74; Si 0.84 -0.84 -7.42; Si 2.33 1.08 -4.97; Si -0.13 -0.08 -2.58; Si -1.55 -2.05 -4.97; Si 0.66 -2.57 -5.75; Si 0.79 1.98 -3.36; Ti -0.77 1.06 -8.04; Ti -3.16 -0.18 -5.62; Ti 2.89 -1.32 -5.62; Ti 0.62 3.12 -5.62"}}], "doubts": ["Some of these results are doubtful; see the notes after them."], "notes_on_the_results": {"doubts": ["The state at 0.4 Å wasn't fully relaxed, and has a force of 0.05 eV/Å."]}, "run_times": ["rev-vdW-DF2 single points on a crystal at several volumes in VASP, 3 runs (1 to 8 atoms): 403 to 549 s each on 16 vCPUs (AMD EPYC, Intel Xeon).", "RPBE single points on a crystal at several volumes in VASP, 3 runs (1 to 8 atoms): 21 to 211 s each on 16 vCPUs (AMD EPYC, Intel Xeon).", "BEEF-vdW single points on a crystal at several volumes in VASP, 3 runs (1 to 8 atoms): 228 to 566 s each on 16 vCPUs (AMD EPYC, Intel Xeon).", "r²SCAN+rVV10 single points on a crystal at several volumes in VASP, 3 runs (1 to 8 atoms): 94 to 863 s each on 16 vCPUs (AMD EPYC).", "a search with the learned potential PET-MAD, 5 runs (80 atoms): 35 to 83 s each on 16 vCPUs (AMD EPYC, Intel Xeon).", "rev-vdW-DF2 relaxation of a slab in VASP, with the learned potential PET-MAD choosing the steps, 6 runs (80 atoms): 752 to 4,729 s each on 16 vCPUs (AMD EPYC, Intel Xeon).", "rev-vdW-DF2 single point on a slab in VASP, with Bader's charges by critic2, 5 runs (80 atoms): 1,065 to 4,116 s each on 16 vCPUs (AMD EPYC, Intel Xeon).", "RPBE, BEEF-vdW and r²SCAN+rVV10 single points on a slab in VASP, 5 runs (80 atoms): 5,612 to 10,308 s each on 16 vCPUs (AMD EPYC, Intel Xeon).", "rev-vdW-DF2 test for spin in VASP, 5 runs (80 atoms): 1,394 to 2,154 s each on 16 vCPUs (AMD EPYC, Intel Xeon)."]}